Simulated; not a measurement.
{"formula": "Sr2ScSbO6", "space_group": "P2_1/c", "property": "large polarons", "method": {"name": "r²SCAN, by Fröhlich's model and Feynman's solution of it, from the band masses, the Born charges and the vibrations at Γ", "program": "dft", "known_error": "In our tests on six simple semiconductors and halides, the electrons' coupling lay within 20% of the value that follows from measurements in five (listed by Devreese, arXiv:cond-mat/0004497) and was half of it in CuCl (whose measured phonon we took from memory), and holes, edges of d or f bands and compounds of Pb, Bi or Po weren't tested."}, "notes": ["Spin–orbit coupling is left out. Where the edge is made of the p, d or f levels of Sb, it can change a mass severalfold, and the other values change with the mass.", "Masses are in electron masses, at the polar phonons' energy from each band edge, and α is the Fröhlich coupling. The model leaves out short-range forces, which can trap a carrier whatever its α.", "Here k is in the reciprocal vectors of the cell that is given.", "The remaining notes are on the crystal's structure and ground state.", "The gap in r²SCAN is typically 20 to 30% too narrow, by our tests."], "structure": {"cell": {"a": 5.7, "b": 5.689, "c": 9.848, "beta": 125.3}, "sites": [["Sr", "4e", 0.254, 0.0167, 0.7503], ["Sc", "2a", 0, 0, 0], ["Sb", "2d", 0.5, 0, 0.5], ["O", "4e", 0.2001, 0.0074, 0.2568], ["O", "4e", 0.2641, 0.7212, 0.0296], ["O", "4e", 0.3098, 0.2333, 0.0297]], "relaxed_in": "r²SCAN", "starting_structure": "a calculated one from the Materials Project"}, "values": {"electron_frohlich_coupling": 2.42, "electron_polaron_binding_meV": 165, "electron_polaron_mass_m_e": 1.0, "hole_frohlich_coupling": null, "hole_polaron_binding_meV": null, "hole_polaron_mass_m_e": null, "mean_longitudinal_polar_phonon_meV": 66}, "ground_state": {"method": "r²SCAN", "program": "dft", "energy_above_hull_meV_per_atom": 0, "magnetic_order": "none"}, "notes_on_the_results": {"notes": ["ε∞ is 3.90 and ε₀ is 19.4, and 1/ε∞ − 1/ε₀, as a mean over directions, is 0.205. The longitudinal polar modes that screen most lie between 44 and 94 meV.", "Electrons, at Γ: the conductivity mass is 0.64, and α uses ⟨√m⟩² = 0.64. Summed over the polar modes, α is 2.42, and with a mean phonon of 66 meV the length √(ħ/2mω) is 9.5 Å. The polaron is bound by 165 meV, and its mass is 1.0. Another valley at a point near k = (0.5, 0.5, −0.5), 0.06 eV further from the gap, is left out.", "Holes, at the zone-boundary point k = (0.5, 0.5, −0.5): the conductivity mass is 2.7, and α uses ⟨√m⟩² = 3.0, over 2 bands. Summed over the polar modes, α is 5.21, and with a mean phonon of 66 meV the length √(ħ/2mω) is 4.4 Å. The polaron is bound by 372 meV, and its mass is 16. With the band's anisotropy, the coupling is taken to add to the polaron's mass as α = 5.80 would in a round band. The bands' mixing, which is left out, would make the polaron heavier. By direction and band, the masses run from about 1.6 to 14 or more, so one mass stands for them only roughly. The polaron's mass is unsure, since at so strong a coupling it rises steeply with any error in α, and the carrier may trap itself. None of these numbers for the holes counts as a value, since in r²SCAN another valley at a point near k = (0.01, 0, −0.37), or a flat stretch of the band, lies within 0.05 eV of their edge, and the model leaves that out."]}, "run_times": {"this_property": ["r²SCAN DFPT Γ-point phonons, permittivity and Born charges with their ground state (20 atoms, 36 k-points, further k-points of its own for the field's response): 43 s on 16 vCPUs (AMD EPYC).", "r²SCAN single point with band energies, 2 runs (20 atoms, 36 k-points, bands at 105 k-points): 13 to 14 s each on 16 vCPUs (AMD EPYC).", "r²SCAN single point with band energies, 6 runs (20 atoms, 36 k-points): from 11 s (bands at 1 k-point) to 17 s (bands at 15 k-points) on 4 vCPUs (AMD EPYC), summing to 83 s.", "Together these used 24 vCPU-minutes."]}}